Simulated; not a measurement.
{"formula": "YAlC", "space_group": "Cmcm", "property": "surface energy and work function", "of": {"face": "(0 2 1)", "termination": "Y, with AlC at 1.15 Å beneath it as cut"}, "method": {"name": "r²SCAN+rVV10 on a slab", "program": "dft", "known_error": "In our r²SCAN tests, work functions were 0.2 eV too low on average and up to 0.7 (37 faces of 16 crystals), and five elements' mean surface energies within 21% of measurement; compounds' are untested."}, "notes": ["The surface stress is rough: in our test on one face of a metal, it went from 0.8 to 1.9 N/m with the mesh and the thickness.", "Layers, chains or molecules can stay where the learned potential left them, with forces under the limit, so the outer atoms' moves are unsure.", "The cut breaks 7.7 Y–C (2.52 Å) and 7.7 Y–Y (3.52 Å) bonds per nm², for the two new faces together.", "The slab is bare and stoichiometric. A learned potential (PET-OMat) chose its cut and starting positions, from which r²SCAN+rVV10 relaxed it. A reconstruction may have been missed, and no other thickness was tried."], "values": {"surface_energy_J_per_m2": 1.74, "work_function_eV": 2.96, "tensile_surface_stress_averaged_over_directions_N_per_m": 2.1, "outer_atoms_move_out_from_slab_middle_A": {"Y": -0.07}}, "structure": {"cell": {"a": 3.401, "b": 11.404, "c": 5.036}, "sites": [["Y", "4c", 0, 0.1723, 0.25], ["Al", "4c", 0, 0.4293, 0.25], ["C", "4c", 0, 0.8277, 0.25]], "relaxed_in": "r²SCAN+rVV10", "starting_structure": "a calculated one from the Materials Cloud three-dimensional crystals database, as copied in the data set Massive Atomic Diversity", "slab": {"atoms": 24, "thickness_A": 15.1, "surface_cell": {"a": 3.4, "b": 7.8, "gamma": 102.6}}}, "ground_state": {"method": "r²SCAN+rVV10", "program": "dft", "energy_above_hull_meV_per_atom": 4, "magnetic_order": "none"}, "run_times": {"this_property": ["The learned potential PET-OMat, first guess at the structure, which DFT may not use (6 atoms): 8 s on 4 vCPUs (Intel Xeon).", "The learned potential PET-OMat, screening and relaxations of candidate slabs, 3 runs (at most 112 atoms): from 22 s (1 face) to 2.5 min (14 faces) on 16 vCPUs, summing to 3.7 min.", "r²SCAN+rVV10 relaxation in a fixed cell, 3 runs (cell with vacuum): from 16 s (18 atoms, 121 k-points, 4 steps) to 29 s (24 atoms, 55 k-points, 6 steps) on 16 vCPUs (AMD EPYC), summing to 63 s.", "r²SCAN+rVV10 single point, 6 runs: from 9 s (6 atoms, 3,328 k-points) to 29 s (24 atoms, 112 k-points, cell with vacuum) on 16 vCPUs (AMD EPYC), summing to 2.0 min.", "Together these used 1.8 vCPU-hours.", "These runs were for 3 cuts of its faces together."]}}